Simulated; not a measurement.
{"formula": "In2AsP", "space_group": "P-4m2", "property": "doping limits", "method": {"name": "r²SCAN+rVV10 supercells of the charged native defects, at one k-point, corrected for their size, and set against HSE06's band edges", "program": "VASP 6.6.1, with our DFT code for the band edges and the permittivity, and pydefect 0.10.1 for the correction", "known_error": "Where two crystals' limits differed by 0.75 eV or more, the one with the lower value had reached the higher measured carrier density in 26 of 26 p-type pairs, mostly against three oxides, and 36 of 47 n-type ones, and in wide gaps the limits can be too hopeful by 0.7 eV or more."}, "notes": ["The limits are from vacancies of In, As and P; interstitial In, As and P; the antisites P on In, As on In, In on P and In on As. Net charges are in brackets, with any spin. With its electrons paired, each is taken at its usual charges, or, if it has none, at growing charges of both signs, up to one that is too great for it, and beyond 4 only as far as its ions' full charges lead. Unpaired electrons are tried where one of those states has a level for them. A listed state needn't be the defect's stable one anywhere in the gap, and at a high charge may include carriers that the host traps beside it. The supercell has 48 atoms, and its images lie 11.2 Å apart. There, at one mean-value k-point, away from Γ, VASP relaxed 80 defect structures with PBEsol, and then, with r²SCAN+rVV10, each defect's best at each charge that it held. A relaxation stops, often at its first step in the second functional, once it is predicted to gain under 4 meV more in the first or 8 meV in the second, and that gain is counted. One that runs out of steps may have up to 50 meV left. The size correction (after Kumagai and Oba) uses a static permittivity of 13.9 to 14.0 by axis.", "A limit is the Fermi level at which the first of these native defects costs nothing, and says nothing of whether a dopant dissolves or is shallow."], "caution": "Some of these results are doubtful; see the notes after them.", "structure": {"cell": {"a": 4.231, "c": 5.98}, "sites": [["In", "2g", 0, 0.5, 0.2578], ["As", "1a", 0, 0, 0], ["P", "1c", 0.5, 0.5, 0.5]], "relaxed_in": "r²SCAN+rVV10", "starting_structure": "a calculated one from the Materials Project"}, "values": {"host_band_gap_eV": 0.88, "p_type_limit_above_valence_band_eV": -0.53, "n_type_limit_below_conduction_band_eV": -1.05, "growth_for_these_limits": "the best for each doping"}, "ground_state": {"method": "r²SCAN+rVV10", "program": "our DFT code", "energy_above_hull_meV_per_atom": 5, "magnetic_order": "none"}, "notes_on_the_results": {"notes": ["Aligned by the mean electrostatic potential, HSE06's valence-band top lies 0.18 eV below r²SCAN+rVV10's, and its conduction-band bottom 0.14 eV above r²SCAN+rVV10's, whose gap is 0.56 eV with the supercell's settings. The chemical potentials are bounded by the crystal's competing phases, calculated in our DFT code with r²SCAN+rVV10 at 0 K. Any lower form of its own formula is ignored. These energies put the crystal 5 meV per atom above its competing phases of other formulas, which is within the functional's error, so it is taken as level with them, which narrows the chemical potentials' range or fixes them.", "p-type limit: −0.53 eV, counted from the valence-band top into the gap, and so inside the band. Only with the Fermi level there would interstitial In (3+), P on In (2+) and As on In (2+) cost nothing. This is with chemical potentials, counted from the elements at 0 K, of −0.44 eV for In, −0.28 eV for As and −0.27 eV for P, in equilibrium with solid InAs from the Materials Project and solid InP from the Materials Project.", "In that growth, with the Fermi level at the valence-band top, the formation energies, in the order in which the donors would pin it, are 1.60 eV for interstitial In (3+), 1.07 eV for P on In (2+), 1.07 eV for As on In (2+), 1.81 eV for the P vacancy (3+), 1.98 eV for the As vacancy (3+), 2.37 eV for interstitial As (3+), 2.54 eV for interstitial P (3+), 1.98 eV for the P vacancy (2+, spin 1/2), 2.01 eV for the As vacancy (2+, spin 1/2), 2.05 eV for interstitial In (2+, spin 1/2), 2.51 eV for interstitial As (2+, spin 1/2), 2.64 eV for interstitial P (2+, spin 1/2), 1.39 eV for As on In (+, spin 1/2), 1.70 eV for P on In (+, spin 1/2), 1.81 eV for the As vacancy (+), 1.85 eV for the P vacancy (+), 2.28 eV for interstitial P (+), 2.40 eV for interstitial In (+) and 2.41 eV for interstitial As (+). Where a defect costs more at a greater charge, by these energies it never takes that charge with the Fermi level in the gap. Interstitial In (3+) has 2 P at 2.58 Å and 2 As at 2.63 Å.", "n-type limit: −1.05 eV, counted from the conduction-band bottom into the gap, and so inside the band. Only with the Fermi level there would the As vacancy (3−) and the In vacancy (3−) cost nothing. This is with chemical potentials, counted from the elements at 0 K, of −0.04 eV for In, −0.68 eV for As and −0.67 eV for P, in equilibrium with solid InAs from the Materials Project and solid InP from the Materials Project.", "In that growth, with the Fermi level at the conduction-band bottom, the formation energies, in the order in which the acceptors would pin it, are 3.14 eV for the As vacancy (3−), 3.14 eV for the In vacancy (3−), 2.17 eV for In on P (2−), 3.30 eV for the P vacancy (3−), 4.43 eV for the P vacancy (4−, spin 1/2), 4.48 eV for the As vacancy (4−, spin 1/2), 2.32 eV for In on As (2−), 2.38 eV for the P vacancy (2−, spin 1/2), 2.39 eV for the As vacancy (2−, spin 1/2), 3.32 eV for the In vacancy (2−, spin 1/2), 1.68 eV for the As vacancy (−), 1.87 eV for the P vacancy (−), 1.87 eV for In on P (−, spin 1/2), 1.87 eV for In on As (−, spin 1/2), 6.72 eV for interstitial P (3−), 7.48 eV for interstitial As (3−), 5.69 eV for interstitial P (2−, spin 1/2), 6.05 eV for interstitial As (2−, spin 1/2), 3.44 eV for interstitial P (−) and 3.64 eV for interstitial As (−). Where a defect costs more at a greater charge, by these energies it never takes that charge with the Fermi level in the gap. Around the As vacancy (3−), its 4 nearest In (at first 2.62 Å away) move about 0.55 Å inwards.", "A hole or an electron in a wide orbital that is made of a band's own states is taken to move with that band's edge from r²SCAN to HSE06. The formation energies above include that change, which is 0.18 eV for the In vacancy (2−, spin 1/2) and 0.27 eV for interstitial As (3−). Far inside a band, a charge state that wasn't calculated can form first. So may one that the defect doesn't hold at the band's edge. Such a limit can therefore be too hopeful, by up to about 1 eV.", "Another form of this crystal is 3 meV per atom lower, so this one may be unstable to a distortion that this supercell can't hold.", "The remaining notes are on the crystal's structure and ground state.", "At its size, the gap in r²SCAN+rVV10 is typically 20 to 40% too narrow, by our tests, and can be under half the real one."]}, "run_times": {"this_property": ["Our DFT code, r²SCAN single point, 2 runs (4 atoms): 4 s (96 k-points) and 6 s (392 k-points) on 4 vCPUs (AMD EPYC).", "Our DFT code, r²SCAN single point with band energies, 3 runs (4 atoms): from 6 s (216 k-points, bands at 3 k-points) to 10 s (216 k-points, bands at 123 k-points) on 4 vCPUs (AMD EPYC), summing to 22 s.", "Our DFT code, HSE06 single point (4 atoms, 245 k-points): 21 s on 16 vCPUs (AMD EPYC).", "Our DFT code, r²SCAN DFPT Γ-point phonons, permittivity and Born charges with their ground state (4 atoms, 392 k-points, further k-points of its own for the field's response): 32 s on 16 vCPUs (AMD EPYC).", "pydefect, finite-size charge corrections, 120 runs: 1 to 3 s each on 4 vCPUs, summing to 4.0 min.", "Its runs, timed or not, include those on the perfect crystal, and any on an element, but not those behind its hull of competing phases."]}}